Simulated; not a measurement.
{"formula": "Sb5O7I", "space_group": "P2_1/c", "property": "the gap and the moments in HISS, a hybrid with two range separations", "method": {"name": "a middle-range hybrid, starting from the crystal as relaxed in r²SCAN+rVV10", "program": "dft", "run_in": "HISS", "in_general": "HISS has exact exchange only at middle range (Lucero et al., 2012). Spin–orbit coupling and zero-point motion are left out. Allowing for those, in our tests it usually beat HSE06 in main-group semiconductors above 1.5 eV (tetrahedral ones mostly within 0.3), copper and silver halides, and wide-gap ionic crystals, though there it stays too narrow. Narrower gaps were too wide, and transition-metal oxides' by up to 3 eV. The DFT code gives the levels and the moments, and our own scripts find the band edges among them.", "caveats": ["Spin–orbit coupling, which is left out, may narrow this gap. In our tests on 207 iodides, pooled over methods from PBE and r²SCAN to hybrids and G₀W₀, it took 0.2 eV off the gap in the median, and up to 0.5.", "The authors of HISS fitted its three parameters partly to the band gaps of a small set of solids, and this crystal may have been among them."]}, "notes": ["The DFT code calculated the crystal as relaxed in r²SCAN+rVV10, with no atom moved, in HISS, which has exact exchange only at middle range, on PBE: at most 36%, where two electrons are 0.8 Å apart, and none where they meet or are far apart."], "values": {"band_gap_by_HISS_in_eV": 3.93, "excess_of_the_least_direct_gap_over_the_band_gap_by_HISS_in_eV": 0}, "structure": {"cell": {"a": 6.77, "b": 12.652, "c": 13.475, "beta": 121.19}, "sites": [["Sb", "4e", 0.0424, 0.2363, 0.0963], ["Sb", "4e", 0.3268, 0.241, 0.4332], ["Sb", "4e", 0.3263, 0.5506, 0.0814], ["Sb", "4e", 0.3308, 0.548, 0.5721], ["Sb", "4e", 0.3441, 0.7438, 0.2581], ["O", "4e", 0.0189, 0.6116, 0.5025], ["O", "4e", 0.102, 0.6709, 0.0418], ["O", "4e", 0.3383, 0.2479, 0.5869], ["O", "4e", 0.3964, 0.6681, 0.4948], ["O", "4e", 0.4578, 0.633, 0.7147], ["O", "4e", 0.4754, 0.6164, 0.004], ["O", "4e", 0.4804, 0.1383, 0.2766], ["I", "4e", 0.0318, 0.0051, 0.7446]], "relaxed_in": "r²SCAN+rVV10", "starting_structure": "a measured one from the Crystallography Open Database"}, "notes_on_the_results": {"notes": ["Band gap (HISS): 3.93 eV, direct, at Γ. Spin–orbit coupling, which is left out, may narrow this gap. In our tests on 207 iodides, pooled over methods from PBE and r²SCAN to hybrids and G₀W₀, it took 0.2 eV off the gap in the median, and up to 0.5. r²SCAN+rVV10's own gap is 2.98 eV, and direct."]}, "run_times": {"this_calculation": ["HISS single point with band energies (52 atoms, 6 k-points, bands at 7 k-points): 6.8 min on 32 vCPUs (AMD EPYC)."]}}